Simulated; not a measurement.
{"formula": "AgAu", "space_group": "P4/mmm", "property": "phonon-limited electrical resistivity", "method": {"name": "Harmonic phonons and their coupling to the electrons by linear response in r²SCAN, without spin–orbit coupling, and then the Boltzmann equation, whose result our own script scales to the converged plasma energy", "program": "dft", "known_error": "In our tests it gave 0.35 to 1.6 times the measured resistivities of 37 compounds, and typically 0.85 times."}, "notes": ["Ag and Au are ordered here on sites with like surroundings, over which a real sample may mix them at random. The resistivity is the ordered model's. Scattering by disorder is left out, and can far outweigh the phonons', so the disordered alloy's may be many times higher.", "The mesh of phonons stands for a supercell 12 Å wide. The electrons' smearing of 0.4 eV, with which the phonons were calculated, can hide a weak charge-density wave. For the sums over the Fermi surface, the phonons and their coupling were interpolated onto a much denser mesh.", "The resistivity that is given without an axis is the inverse of the conductivity's mean over directions, the mean free path is a mean too, and the plasma energy a root mean square.", "Spin–orbit coupling is left out, which may matter with Au.", "In our tests on 20 superconductors, λ in r²SCAN was typically 1.5 times the value inferred from experiment."], "caution": "Some of these results are doubtful; see the notes after them.", "values": {"resistivity_300K_microohm_cm": 2.7, "resistivity_by_axis_300K_microohm_cm": {"a": 2.5, "c": 3.0}, "resistivity_rise_300K_percent_per_K": 0.34, "resistivity_77K_microohm_cm": 0.56, "resistivity_of_8nm_wire_along_best_of_three_axes_300K_microohm_cm": 11, "current_weighted_mean_free_path_300K_nm": 36, "drude_lifetime_300K_fs": 24, "electronic_thermal_conductivity_by_wiedemann_franz_300K_W_per_m_K": 270, "plasma_energy_eV": 8.7, "plasma_energy_by_axis_eV": {"a": 8.9, "c": 8.4}, "root_mean_square_fermi_speed_1e6_m_per_s": 1.4, "states_of_both_spins_at_fermi_level_per_eV_per_atom": 0.26, "electron_phonon_coupling_lambda": 0.18, "transport_electron_phonon_coupling": 0.18, "phonon_energy_below_which_half_of_the_transport_coupling_lies_meV": 9.7, "phonon_energy_below_which_half_of_the_resistivity_at_77K_lies_meV": 9.5}, "measured": ["Measured on Au0.5Ag0.5 (alloy, Fm-3m): plasma energy 9.02 eV (film, Drude term of a Drude plus two-critical-point model)."], "structure": {"cell": {"a": 2.886, "c": 4.171}, "sites": [["Ag", "1a", 0, 0, 0], ["Au", "1d", 0.5, 0.5, 0.5]], "relaxed_in": "r²SCAN", "starting_structure": "a calculated one from the Alexandria database"}, "ground_state": {"method": "r²SCAN", "program": "dft", "energy_above_hull_meV_per_atom": 0, "magnetic_order": "none"}, "notes_on_the_results": {"notes": ["In μΩ cm, the resistivity is 1207 times the transport coupling, λ_tr, over the square of the plasma energy in eV, times 0.98 for how fully 300 K excites the phonons, and times 0.98 for the rest: the current favours the states that scatter least, and the bands change within kT of the Fermi level. The rise with temperature and the value at 77 K are by Ziman's formula, which at 77 K lay 10 to 80% above the full Boltzmann equation in our tests.", "The wire is a square one along a, the best of three directions at right angles, whose walls scatter every electron diffusely. Wires in other directions may differ: in our two tests on cubic metals, they gave up to 7% more in NiAl, and about twice as much in ReO₃.", "The mean free path isn't scaled to the converged plasma energy, and its convergence with the mesh for the Fermi surface wasn't checked. With an eighth of the points on the mesh for the Fermi surface, the resistivity comes out within 1%, and the wire's differs by 1%. The full mesh's density of states is within 3% of the converged one. The phonons' own mesh wasn't refined."]}, "run_times": {"this_property": ["r²SCAN single point (2 atoms, 256 k-points): 5 s on 4 vCPUs (Intel Xeon).", "r²SCAN relaxation, 2 runs (2 atoms): 24 s (2,592 k-points, 3 steps) and 43 s (5,632 k-points, 4 steps) on 4 vCPUs (Intel Xeon).", "r²SCAN DFPT electron–phonon coupling with its ground state, Boltzmann resistivity and Eliashberg equations (2 atoms, 864 k-points, 32-point q-mesh, 23,328-point fine k- and q-mesh): 6.2 min on 16 vCPUs (Intel Xeon).", "Together these used 1.7 vCPU-hours."]}}